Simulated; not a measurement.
{"formula": "Ba2La2Si4O13", "space_group": "P-1", "property": "relaxed structure and formation energy", "method": {"name": "r²SCAN", "program": "dft", "known_error": "On oxides and halides in our tests, it missed measured formation enthalpies by 0.07 eV per atom and volumes by 1% on average. Its competing phases and elements may have used any of our builds. Put on one zero, their energies agreed within 0.13 meV per atom in nine of ten, but about one magnetic run in fifty ended in another state."}, "notes": ["A learned potential took the relaxation's first steps, and DFT finished it. No distortion of lower symmetry was looked for, except any that an order of spins or orbitals brings, so the crystal may be unstable against one.", "The hull is built from a list of measured and predicted phases of these elements, in the same method. Most of those were relaxed by a learned potential and then loosely by DFT, which in a few left the potential's cell as it was.", "A label such as Ba1 counts that element's sites, in the structure's order.", "The formation energy is relative to bcc Ba, double hcp La, diamond Si and O₂ molecules.", "Our list of phases has no other structure of this formula, so none was compared.", "The gap in r²SCAN is typically 20 to 30% too narrow, by our tests."], "structure": {"cell": {"a": 6.737, "b": 8.986, "c": 10.232, "alpha": 86.69, "beta": 73.51, "gamma": 86.55}, "sites": [["Ba", "2i", 0.2231, 0.3326, 0.0573], ["Ba", "2i", 0.2442, 0.172, 0.4222], ["La", "2i", 0.1883, 0.8906, 0.1039], ["La", "2i", 0.3087, 0.6218, 0.3989], ["Si", "2i", 0.1118, 0.4316, 0.6753], ["Si", "2i", 0.1986, 0.8773, 0.6563], ["Si", "2i", 0.3214, 0.6138, 0.8221], ["Si", "2i", 0.3933, 0.0599, 0.8129], ["O", "2i", 0.0164, 0.43, 0.3771], ["O", "2i", 0.0247, 0.7151, 0.2982], ["O", "2i", 0.0277, 0.1092, 0.2387], ["O", "2i", 0.1597, 0.4807, 0.8169], ["O", "2i", 0.1717, 0.0885, 0.9255], ["O", "2i", 0.193, 0.8739, 0.5009], ["O", "2i", 0.2094, 0.6818, 0.9666], ["O", "2i", 0.3341, 0.4021, 0.5621], ["O", "2i", 0.3314, 0.726, 0.6871], ["O", "2i", 0.3468, 0.0152, 0.6679], ["O", "2i", 0.4489, 0.4567, 0.1999], ["O", "2i", 0.4749, 0.0762, 0.1344], ["O", "2i", 0.4726, 0.7927, 0.2081]], "relaxed_in": "r²SCAN", "before_relaxation": {"source": "a guess, made by putting other elements into another crystal's structure, and relaxing or resizing it with learned potentials", "space_group": "P-1", "cell": {"a": 6.739, "b": 9.031, "c": 10.242, "alpha": 86.64, "beta": 73.56, "gamma": 86.59}, "sites": [["Ba", "2i", 0.2214, 0.3325, 0.0575], ["Ba", "2i", 0.2439, 0.1727, 0.423], ["La", "2i", 0.185, 0.8901, 0.1049], ["La", "2i", 0.3119, 0.6231, 0.3985], ["Si", "2i", 0.1091, 0.4342, 0.674], ["Si", "2i", 0.198, 0.8769, 0.6573], ["Si", "2i", 0.3208, 0.614, 0.8219], ["Si", "2i", 0.3951, 0.059, 0.814], ["O", "2i", 0.0189, 0.4277, 0.3774], ["O", "2i", 0.027, 0.7121, 0.2994], ["O", "2i", 0.0277, 0.1106, 0.2373], ["O", "2i", 0.159, 0.4822, 0.8153], ["O", "2i", 0.1741, 0.0873, 0.9271], ["O", "2i", 0.1904, 0.8745, 0.5026], ["O", "2i", 0.2083, 0.6825, 0.9655], ["O", "2i", 0.3315, 0.4048, 0.5611], ["O", "2i", 0.3329, 0.7264, 0.6866], ["O", "2i", 0.3453, 0.0144, 0.6699], ["O", "2i", 0.4504, 0.4574, 0.1988], ["O", "2i", 0.4713, 0.076, 0.1347], ["O", "2i", 0.4708, 0.7942, 0.2085]]}}, "values": {"formation_energy_eV_per_atom": -3.383, "energy_above_hull_meV_per_atom": 0, "cohesive_energy_eV_per_atom": 6.6, "band_gap_eV": 5.66, "gap_is_direct": true, "least_direct_gap_eV": 5.66, "density_g_per_cm3": 4.89, "volume_Å3_per_atom": 14.1, "magnetic_order": "none", "dimensions_of_bonding": 3, "is_polar": false, "nearest_neighbours_Å": {"Si–O": 1.6, "La–O": 2.38, "Ba–O": 2.71}, "neighbours": {"Ba1": "10 O at 2.71 to 3.32 Å [1 more O at 3.47 Å]", "Ba2": "11 O at 2.77 to 3.40 Å and 5 Si at 3.36 to 3.61 Å [2 more O at 4.08 to 4.14 Å]", "La1 and La2": "8 O at 2.38 to 2.84 Å [more O from 3.19 Å]", "Si1, Si2, Si3 and Si4": "4 O at 1.60 to 1.68 Å [SiO₄ tetrahedron, angles 101 to 117°]", "O1": "1 Si at 1.62 Å, 2 La at 2.72 and 2.76 Å and 2 Ba at 2.79 and 3.32 Å", "O2 and O13": "1 Si at 1.62 Å, 2 La at 2.45 to 2.54 Å and 1 Ba at 3.11 to 3.12 Å", "O3 and O6": "1 Si at 1.60 Å, 1 La at 2.48 to 2.54 Å and 2 Ba at 2.77 to 2.87 Å", "O4 and O10": "2 Si at 1.66 to 1.68 Å (124° apart) and 2 Ba at 2.86 to 3.07 Å", "O5 and O8": "1 Si at 1.62 to 1.63 Å, 2 La at 2.50 to 2.54 Å and 1 Ba at 2.73 to 2.77 Å", "O7": "1 Si at 1.60 Å, 1 La at 2.38 Å and 2 Ba at 3.00 and 3.22 Å", "O9": "2 Si at 1.65 Å (135° apart) and 1 Ba at 2.94 Å", "O11": "1 Si at 1.60 Å, 1 La at 2.52 Å and 3 Ba (1 at 2.71, 1 at 3.40 and 1 at 3.47 Å)", "O12": "1 Si at 1.62 Å, 2 La at 2.72 and 2.84 Å and 2 Ba at 2.98 and 3.06 Å"}, "shortest_distances_of_other_pairs_Å": {"Si–Si": 2.95, "La–Si": 3.2, "Ba–Si": 3.35, "Ba–Ba": 3.96, "Ba–La": 3.99, "La–La": 3.99}, "lowest_mixture_of_other_formulas": [{"formula": "La2Si2O7", "space_group": "P-1", "share_of_atoms": 0.524, "formation_energy_eV_per_atom": -3.49, "structure_is_from": "the Materials Project"}, {"formula": "BaSiO3", "space_group": "C2/c", "share_of_atoms": 0.476, "formation_energy_eV_per_atom": -3.243, "structure_is_from": "the Materials Project"}], "energy_above_that_mixture_meV_per_atom": -11}, "notes_on_the_results": {"notes": ["Through its 10 O, Ba1 shares faces with 2 Ba and 1 La, edges with 3 La and 4 Si, and corners with 3 La and 4 Si. Through its 11 O, Ba2 shares faces with 1 Ba and 2 La, edges with 2 Ba, 1 La and 6 Si, and corners with 4 La and 2 Si. Through its 8 O, La1 shares a face with 1 Ba, edges with 3 Ba, 3 La and 2 Si, and corners with 3 Ba and 4 Si. Through its 8 O, La2 shares faces with 2 Ba, edges with 1 Ba, 3 La and 2 Si, and corners with 4 Ba and 4 Si. Through their 4 O, Si1 and Si4 each share edges with 2 Ba and 2 La, and corners with 2 Ba, 2 La and 1 Si (Si–O–Si 124°). Through their 4 O, Si2 and Si3 each share edges with 3 Ba, and corners with 1 Ba, 2 La and 2 Si (Si–O–Si 124 to 135°).", "The relaxed crystal is itself among the listed phases, one built by analogy with a form of Ba₂Nd₂Si₄O₁₃.", "No moments survive from a start with parallel spins.", "The band gap is direct, at a point near k = (0.33, 0, −0.17). The conduction bands are as low at Γ, to within 0.01 eV. Here k is in the reciprocal axes of the conventional cell."]}, "run_times": {"relaxation_and_ground_state": ["The learned potential PET-MAD, first guess at the structure, which DFT may not use (42 atoms): 19 s on 4 vCPUs (AMD EPYC).", "r²SCAN single point, 2 runs (42 atoms): 18 s (18 k-points, spin-polarised) and 25 s (72 k-points) on 16 vCPUs (AMD EPYC).", "r²SCAN relaxation (42 atoms, 18 k-points, 6 steps): 20 s on 16 vCPUs (AMD EPYC).", "r²SCAN single point with band energies, 2 runs (42 atoms, 18 k-points): 25 s (bands at 45 k-points) and 39 s (bands at 77 k-points) on 16 vCPUs (AMD EPYC).", "Together these used 35 vCPU-minutes."]}}